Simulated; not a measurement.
{"formula": "Sr2Ni3CuSi2", "space_group": "P3m1", "property": "orbital make-up of the electronic states", "method": {"name": "r²SCAN, with Löwdin's projections of the states", "program": "our DFT code", "known_error": "In our tests on 61 crystals, our DFT code and VASP agreed within 0.05 eV on a centre and 1 point on a share nine times in ten, but another choice of orbitals often changes a share by 10 to 60% of itself, and typically moves a centre by 0.1 eV, or by 0.3 for an early metal's d and 0.7 for a metal's p."}, "notes": ["Our DFT code projects the states on free atoms' orbitals, made orthogonal by Löwdin's method, and our own script averages over energy, so counts and shares are approximate.", "A shell's centre is the mean energy of the middle 80% of its filled states, over all its element's atoms, and its marks are the means around their 10% and 90% points. Its count includes its share of the bonds, so a formally empty shell has one too.", "Energies are from the Fermi level, and states are counted down to −12 eV, or −17 for Si 3p. A shell may have gaps between its marks, so its centre is a mean and needn't be a level. Weight in a distant band can pull a mark far out, and the centre too.", "Densities of states are of both spins, and are converged to about 5%, except beside narrow peaks and in dips. Those at the Fermi level are averaged over about 0.1 eV, so beside a steep edge they take in its tail.", "The rest of the states lies in shells that aren't named, such as most elements' outer s, or in no orbital, as between the atoms. Most metals' empty p shells aren't projected on, so their neighbours' counts and shares take in part of that weight.", "The empty d shell of Sr is projected on for the shares, and not for the counts.", "The d shell of Sr is wide enough to take in part of the neighbours' states, so its weight at the Fermi level can be too high."], "structure": {"cell": {"a": 4.034, "c": 10.536}, "sites": [["Sr", "1a", 0, 0, 0], ["Sr", "1b", "1/3", "2/3", 0.4933], ["Ni", "1a", 0, 0, 0.2774], ["Ni", "1a", 0, 0, 0.716], ["Ni", "1b", "1/3", "2/3", 0.211], ["Cu", "1b", "1/3", "2/3", 0.782], ["Si", "1c", "2/3", "1/3", 0.2446], ["Si", "1c", "2/3", "1/3", 0.7347]], "relaxed_in": "r²SCAN", "starting_structure": "a calculated one from the Open Quantum Materials Database"}, "values": {"filled_shells": {"Ni 3d": {"electrons_per_atom": 9.0, "centre_eV": -1.94, "lower_mark_eV": -3.6, "upper_mark_eV": -0.9}, "Cu 3d": {"electrons_per_atom": 9.7, "centre_eV": -3.63, "lower_mark_eV": -4.6, "upper_mark_eV": -2.2}, "Si 3p": {"electrons_per_atom": 3.6, "centre_eV": -3.37, "lower_mark_eV": -5.6, "upper_mark_eV": -0.7}}, "states_at_the_fermi_level_per_eV_per_atom": 0.47, "mean_states_per_eV_per_atom_in_ranges_from_the_fermi_level": {"−1.5 to 0 eV": 0.97, "−0.3 to 0 eV": 0.55, "0 to 0.3 eV": 0.49, "0 to 1.5 eV": 0.49}, "shares_at_the_fermi_level_percent": {"Ni 3d": 42, "Si 3p": 23, "Sr 4d": 17, "Cu 3d": 3, "the rest": 15}, "states_at_the_fermi_level_per_eV_per_atom_of_its_element": {"Sr 4d": 0.33, "Ni 3d": 0.53, "Cu 3d": 0.11, "Si 3p": 0.43}}, "ground_state": {"method": "r²SCAN", "program": "our DFT code", "energy_above_hull_meV_per_atom": 8, "magnetic_order": "none"}, "notes_on_the_results": {"notes": ["Within 1.5 eV of the Fermi level the density of states, per eV and atom and averaged over about 0.1 eV, is highest (1.67) at −1.30 eV. It stays above half of that from −2.88 to −0.78 eV, which reaches beyond those 1.5 eV. Within 1.5 eV of the Fermi level it is lowest (0.35) at the upper end of that range."]}, "run_times": {"this_property": ["Our DFT code, r²SCAN single point with density of states, 2 runs (8 atoms, 400 k-points, 2,527-point k-mesh for the density of states): 29 to 37 s each on 16 vCPUs.", "Of these, the runs added for the analysis of the shells (methods run: r²SCAN) used 7.7 vCPU-minutes.", "Of these, the runs added for the analysis of the Fermi level (methods run: r²SCAN) used 9.9 vCPU-minutes.", "A calculation may also rest on runs that weren't added for it."]}}